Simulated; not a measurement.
{"formula": "V5Cr4Ga", "space_group": "P4/mmm", "property": "magnetic ground state among collinear orders", "method": {"name": "r²SCAN", "program": "dft", "known_error": "On metals of V to Ni other than oxides and halides in our tests, it told rightly whether a magnet has a net moment or is an antiferromagnet in 82 of 96, made strong magnets' net moments 14% too large on average, and gave moments to 13 of 22 that have no magnetic order. Its competing phases and elements may have used any of our builds. Put on one zero, their energies agreed within 0.13 meV per atom in nine of ten, but about one magnetic run in fifty ended in another state."}, "notes": ["The moments are spins alone, and a site's is that within a sphere whose radius is about 0.4 of its atom's shortest bond.", "A label such as V1 counts that element's sites, in the structure's order.", "r²SCAN puts the magnetic metals Cr, Fe and Co too low in energy beside many of their compounds, so one that has been made can seem unstable, most of all where that element is among its competing phases.", "Plain r²SCAN's moments in the antiferromagnetic metals that we tested were about right where the measured ones are large, but 1 to 2 μB too high where those are about 2 μB or less. Plain r²SCAN also gives moments, small or large, to many metals that have no magnetic order."], "caution": "Some of these results are doubtful; see the notes after them.", "values": {"magnetic_order": "antiferromagnetic", "kind_of_order_is_decided_in_this_method": true, "net_moment_μB_per_formula_unit": 0.0, "site_moments_μB": {"V1": [1.09, -1.09], "V2": [1.05, -1.05], "V3": [1.26, -1.26], "Cr1": [1.72, -1.72], "Cr2": [1.47, -1.47]}, "list_of_orders": [{"order": "the ground state's order (spins opposed in all of the Cr2–V3 pairs at 2.48 Å, all of the Cr1–V2 pairs at 2.55 Å, all of the Cr1–V1 pairs at 2.56 Å, all of the Cr2–V2 pairs at 2.58 Å and all of the V3–V3 pairs at 3.12 Å)", "energy_meV_per_magnetic_atom": -6.0}, {"order": "spins opposed in all of the Cr2–V3 pairs at 2.48 Å, all of the Cr1–V2 pairs at 2.55 Å, all of the Cr1–V1 pairs at 2.56 Å, half of the Cr2–V2 pairs at 2.58 Å and all of the V3–V3 pairs at 3.12 Å (0.4 to 1.2 μB on V and 0.5 to 1.7 μB on Cr)", "energy_meV_per_magnetic_atom": 0.0}, {"order": "Cr opposed to V (spins opposed in all of the Cr2–V3 pairs at 2.48 Å, all of the Cr1–V2 pairs at 2.55 Å, all of the Cr1–V1 pairs at 2.56 Å, all of the Cr2–V2 pairs at 2.58 Å and none of the V3–V3 pairs at 3.12 Å) (0.7 to 1.1 μB on V)", "energy_meV_per_magnetic_atom": 0}]}, "structure": {"cell": {"a": 2.996, "c": 14.536}, "sites": [["V", "1a", 0, 0, 0], ["V", "2g", 0, 0, 0.1986], ["V", "2g", 0, 0, 0.3919], ["Cr", "2h", 0.5, 0.5, 0.1003], ["Cr", "2h", 0.5, 0.5, 0.3015], ["Ga", "1d", 0.5, 0.5, 0.5]], "relaxed_in": "r²SCAN", "starting_structure": "a calculated one from the Alexandria database"}, "ground_state": {"method": "r²SCAN", "program": "dft", "energy_above_hull_meV_per_atom": 70}, "notes_on_the_results": {"notes": ["By their coarse meshes of k-points, the list's energies can be several meV off.", "Spins are opposed in all of the Cr2–V3 pairs at 2.49 Å and in all of the Cr1–V2 pairs at 2.56 Å. The spins form alternating (001) layers, 1.3 to 3.1 Å apart.", "This is the lowest state found from 76 collinear starts. The list's distances and energies, per V or Cr atom, are from rougher runs with fewer k-points, on the structure relaxed from parallel spins. With the two compared states relaxed and with the full k-points, this state lies 7.3 meV per V or Cr atom below the state that parallel spins led to. Some spins of a parallel start turned over by themselves, so there is no relaxed parallel state to compare with. The list leaves out further states, from +0.5 up."]}}